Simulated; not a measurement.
{"series": "On surfaces of HfF₄, a metal atom takes 1 HCOO in exchange for the surface's halide", "what_changes": "the face or the site", "about": "These values are gathered from the members' own records, and the series may have further members that aren't given here. A pair of members is compared in the methods that have both. The methods disagree on it if two put it in opposite orders, each by more than any stated margin, and it's otherwise too close to tell if one is within that margin. Signs are counted likewise. A percentage is null where the mean size is within the margin. Agreement between methods doesn't show that they're right.", "quantities": [{"quantity": "the energy to take up the last ligand from its acid, in eV", "methods_and_checks": ["A model of a step in thermal atomic layer etching. Materials and reagents are varied systematically, so this pair needn't be a known or workable etch. Each value is the energy of its equation's right side less the left, so a large positive one is a very unfavourable step. What isn't in square brackets is a gas. Each gas is the one written molecule, though some would condense or form dimers, as those of Al and Ga do strongly. Plane-wave PAW DFT, with no zero-point terms. Learned potentials proposed the structures, r²SCAN+rVV10 converged them, and any other method is a single point on those. RPBE has no dispersion term, so can put a state that dispersion binds, as it does a large adsorbed molecule, far too high. This sort missed our check against the temperatures at which chlorosilanes and TiCl₄ begin to etch fluoride powders, which tests only an order. Over 17 cases, the energy of an atom's whole removal from one flat face in r²SCAN+rVV10 put 28 of 38 like pairs (74%) in the measured order, where the mark was 75% and chance gives 50%. Those cases rest on seven slabs, and no other ligand or sort of surface was tested. With two or more ligands on the atom, one search alone can miss a far lower form. "], "members": [{"member": "HfF₄(100)", "note": "[surface] + HCOOH → [Hf with 1 HCOO] + HF.", "r²SCAN+rVV10": -0.61, "HSE06-D3(BJ)": -0.55, "rev-vdW-DF2": -0.41, "RPBE": 0.22, "ωB97M-V": -0.64}, {"member": "HfF₄(100) with one added HfF₄ unit", "note": "[surface] + HCOOH → [Hf with 1 HCOO] + HF. It starts from a rebuilt surface, 0.09 eV below the prepared one in r²SCAN+rVV10, in which the Hf atom has 6 F as neighbours. HSE06-D3(BJ), rev-vdW-DF2 and above all RPBE put the prepared surface below the rebuilt one, which shifts their values wherever only one side is rebuilt. With 1 HCOO, 1 of the surface's own F has gone to a new site, and that state's energy includes this, on which the methods can differ much.", "r²SCAN+rVV10": -0.65, "ωB97M-V": -0.68}, {"member": "amorphous HfF₄", "note": "[surface] + HCOOH → [Hf with 1 HCOO] + HF. Its own record lists a doubt.", "r²SCAN+rVV10": -0.37, "HSE06-D3(BJ)": -0.33, "rev-vdW-DF2": -0.23, "RPBE": 0.22, "ωB97M-V": -0.41}]}, {"quantity": "the energy for the atom to leave with its ligands, in eV", "methods_and_checks": ["A model of a step in thermal atomic layer etching. Materials and reagents are varied systematically, so this pair needn't be a known or workable etch. Each value is the energy of its equation's right side less the left, so a large positive one is a very unfavourable step. What isn't in square brackets is a gas. Each gas is the one written molecule, though some would condense or form dimers, as those of Al and Ga do strongly. Plane-wave PAW DFT, with no zero-point terms. Learned potentials proposed the structures, r²SCAN+rVV10 converged them, and any other method is a single point on those. RPBE has no dispersion term, so can put a state that dispersion binds, as it does a large adsorbed molecule, far too high. This sort missed our check against the temperatures at which chlorosilanes and TiCl₄ begin to etch fluoride powders, which tests only an order. Over 17 cases, the energy of an atom's whole removal from one flat face in r²SCAN+rVV10 put 28 of 38 like pairs (74%) in the measured order, where the mark was 75% and chance gives 50%. Those cases rest on seven slabs, and no other ligand or sort of surface was tested. With two or more ligands on the atom, one search alone can miss a far lower form. "], "members": [{"member": "HfF₄(100)", "note": "[Hf with 1 HCOO] → [vacancy] + HfF₃(HCOO).", "r²SCAN+rVV10": 4.43, "HSE06-D3(BJ)": 3.98, "rev-vdW-DF2": 3.36, "RPBE": 0.99, "ωB97M-V": 4.49}, {"member": "HfF₄(100) with one added HfF₄ unit", "note": "[Hf with 1 HCOO] → [vacancy] + HfF₃(HCOO). It starts from a rebuilt surface, 0.09 eV below the prepared one in r²SCAN+rVV10, in which the Hf atom has 6 F as neighbours. HSE06-D3(BJ), rev-vdW-DF2 and above all RPBE put the prepared surface below the rebuilt one, which shifts their values wherever only one side is rebuilt. With 1 HCOO, 1 of the surface's own F has gone to a new site, and that state's energy includes this, on which the methods can differ much.", "r²SCAN+rVV10": 3.04, "HSE06-D3(BJ)": 2.56, "rev-vdW-DF2": 2.15, "RPBE": 0.08, "ωB97M-V": 3.11}, {"member": "amorphous HfF₄", "note": "[Hf with 1 HCOO] → [vacancy] + HfF₃(HCOO). Its own record lists a doubt.", "r²SCAN+rVV10": 3.55, "HSE06-D3(BJ)": 3.25, "rev-vdW-DF2": 2.72, "RPBE": 0.9, "ωB97M-V": 3.62}], "agreement": {"margin": 0.03, "all methods but RPBE": {"on_each_member's_sign": {"agree": 3, "disagree": 0}, "on_each_pair's_order": {"agree": 3, "disagree": 0}}, "all methods": {"on_each_member's_sign": {"agree": 3, "disagree": 0}, "on_each_pair's_order": {"agree": 3, "disagree": 0}}, "HSE06-D3(BJ) against r²SCAN+rVV10": {"on_each_member's_sign": {"agree": 3, "disagree": 0}, "on_each_pair's_order": {"agree": 3, "disagree": 0}, "mean_difference": -0.41, "mean_absolute_difference_as_percent_of_the_mean_size": 11.2, "mean_absolute_difference_in_changes_between_members_as_percent_of_their_mean_size": 12.9}, "rev-vdW-DF2 against r²SCAN+rVV10": {"on_each_member's_sign": {"agree": 3, "disagree": 0}, "on_each_pair's_order": {"agree": 3, "disagree": 0}, "mean_difference": -0.93, "mean_absolute_difference_as_percent_of_the_mean_size": 25.3, "mean_absolute_difference_in_changes_between_members_as_percent_of_their_mean_size": 17.3}, "ωB97M-V against r²SCAN+rVV10": {"on_each_member's_sign": {"agree": 3, "disagree": 0}, "on_each_pair's_order": {"agree": 3, "disagree": 0}, "mean_difference": 0.0667, "mean_absolute_difference_as_percent_of_the_mean_size": 1.8, "mean_absolute_difference_in_changes_between_members_as_percent_of_their_mean_size": 0.7}, "RPBE against r²SCAN+rVV10": {"on_each_member's_sign": {"agree": 3, "disagree": 0}, "on_each_pair's_order": {"agree": 3, "disagree": 0}, "mean_difference": -3.02, "mean_absolute_difference_as_percent_of_the_mean_size": 82.1, "mean_absolute_difference_in_changes_between_members_as_percent_of_their_mean_size": 56.8}}}, {"quantity": "the energy of the whole removal from this site, in eV", "methods_and_checks": ["A model of a step in thermal atomic layer etching. Materials and reagents are varied systematically, so this pair needn't be a known or workable etch. Each value is the energy of its equation's right side less the left, so a large positive one is a very unfavourable step. What isn't in square brackets is a gas. Each gas is the one written molecule, though some would condense or form dimers, as those of Al and Ga do strongly. Plane-wave PAW DFT, with no zero-point terms. Learned potentials proposed the structures, r²SCAN+rVV10 converged them, and any other method is a single point on those. RPBE has no dispersion term, so can put a state that dispersion binds, as it does a large adsorbed molecule, far too high. This sort missed our check against the temperatures at which chlorosilanes and TiCl₄ begin to etch fluoride powders, which tests only an order. Over 17 cases, the energy of an atom's whole removal from one flat face in r²SCAN+rVV10 put 28 of 38 like pairs (74%) in the measured order, where the mark was 75% and chance gives 50%. Those cases rest on seven slabs, and no other ligand or sort of surface was tested. With two or more ligands on the atom, one search alone can miss a far lower form. "], "members": [{"member": "HfF₄(100)", "note": "[surface] + HCOOH → [vacancy] + HfF₃(HCOO) + HF.", "r²SCAN+rVV10": 3.83, "HSE06-D3(BJ)": 3.43, "rev-vdW-DF2": 2.95, "RPBE": 1.21, "ωB97M-V": 3.84}, {"member": "HfF₄(100) with one added HfF₄ unit", "note": "[surface] + HCOOH → [vacancy] + HfF₃(HCOO) + HF. It starts from a rebuilt surface, 0.09 eV below the prepared one in r²SCAN+rVV10, in which the Hf atom has 6 F as neighbours. HSE06-D3(BJ), rev-vdW-DF2 and above all RPBE put the prepared surface below the rebuilt one, which shifts their values wherever only one side is rebuilt.", "r²SCAN+rVV10": 2.39, "HSE06-D3(BJ)": 1.81, "rev-vdW-DF2": 1.52, "ωB97M-V": 2.42}, {"member": "amorphous HfF₄", "note": "[surface] + HCOOH → [vacancy] + HfF₃(HCOO) + HF. Its own record lists a doubt.", "r²SCAN+rVV10": 3.17, "HSE06-D3(BJ)": 2.92, "rev-vdW-DF2": 2.48, "RPBE": 1.12, "ωB97M-V": 3.21}]}]}